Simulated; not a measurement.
{"formula": "Ge3Si13", "space_group": "P1", "property": "Seebeck coefficient against doping and temperature", "of": {"carriers": "holes"}, "method": {"name": "Boltzmann equation at a constant relaxation time, on HSE06's bands with spin–orbit coupling, as our own script fitted them to its levels and r²SCAN's", "program": "The DFT code and BoltzTraP2 26.3.1", "known_error": "In our tests on 16 doped crystals with gaps under 1 eV in r²SCAN, it missed 66 measured coefficients by 20 μV/K in the median, and nine in ten by under 70."}, "notes": ["BoltzTraP2 interpolated the bands from 576 k-points that symmetry leaves distinct, and misses further points near the edges by about 9 meV.", "Each mass is that of one parabolic band with as many holes and the same conductivity or Seebeck coefficient. Those are of the holes alone, and count the undoped crystal's own among them.", "The values without an axis are for grains of all orientations side by side. In so low a symmetry the axes are the conductivity's principal ones, which are found anew at each doping and temperature.", "While one sign of carrier conducts, the coefficient depends on how the relaxation time changes with energy, and not on its length. The second set of values has scattering in proportion to the density of states, which in doped crystals missed measurements by more, nearly always falling short, and sometimes had the wrong sign.", "The highest power factor is sought among the dopings of 10¹⁷ to 10²¹ per cm³ that give the coefficient the carriers' own sign, and leave the Fermi level within 0.5 eV of the gap.", "Doping only moves the Fermi level in the static crystal's bands, which is crude at 10²¹ per cm³. Phonon drag and polarons are left out, and whether the crystal can be so doped or so heated isn't calculated."], "caution": "Some of these results are doubtful; see the notes after them.", "values": {"net_doping_per_cm3": [1e+18, 1e+19, 1e+20, 1e+21], "seebeck_coefficient_microvolt_per_K": {"300 K": [478, 289, 134, 29], "600 K": [592, 395, 208, 58], "900 K": [612, 446, 252, 83]}, "seebeck_coefficient_with_scattering_by_density_of_states_microvolt_per_K": {"300 K": [377, 196, 83, 16], "600 K": [509, 316, 151, 33], "900 K": [553, 381, 198, 50]}, "seebeck_coefficient_by_axis_microvolt_per_K": {"best conducting": {"300 K": [473, 283, 128, 30], "600 K": [587, 391, 206, 59], "900 K": [611, 445, 252, 88]}, "second": {"300 K": [483, 294, 138, 31], "600 K": [594, 397, 207, 61], "900 K": [608, 444, 250, 84]}, "third": {"300 K": [480, 290, 137, 27], "600 K": [594, 397, 210, 54], "900 K": [616, 449, 255, 77]}}, "conductivity_over_relaxation_time_1e18_per_ohm_m_s": {"300 K": [0.069, 0.7, 7.3, 69], "600 K": [0.072, 0.72, 7.3, 67], "900 K": [0.075, 0.72, 7.2, 65]}, "conductivity_over_relaxation_time_by_axis_1e18_per_ohm_m_s": {"best conducting": {"300 K": [0.077, 0.77, 7.7, 74], "600 K": [0.076, 0.76, 7.6, 71], "900 K": [0.078, 0.75, 7.5, 69]}, "second": {"300 K": [0.066, 0.67, 7.2, 68], "600 K": [0.072, 0.72, 7.3, 68], "900 K": [0.074, 0.71, 7.1, 65]}, "third": {"300 K": [0.065, 0.65, 6.8, 64], "600 K": [0.069, 0.69, 7.0, 63], "900 K": [0.072, 0.69, 7.0, 61]}}, "undoped_seebeck_coefficient_microvolt_per_K": {"600 K": -126, "900 K": -40}, "undoped_seebeck_coefficient_with_scattering_by_density_of_states_microvolt_per_K": {"600 K": 19, "900 K": 39}, "undoped_seebeck_coefficient_by_axis_microvolt_per_K": {"best conducting": {"600 K": -106, "900 K": -42}, "second": {"600 K": -147, "900 K": -67}, "third": {"600 K": -124, "900 K": -9}}, "undoped_conductivity_over_relaxation_time_1e18_per_ohm_m_s": {"600 K": 0.00033, "900 K": 0.02}, "undoped_conductivity_over_relaxation_time_by_axis_1e18_per_ohm_m_s": {"best conducting": {"600 K": 0.00035, "900 K": 0.021}, "second": {"600 K": 0.00034, "900 K": 0.021}, "third": {"600 K": 0.00032, "900 K": 0.019}}, "undoped_carriers_of_each_sign_per_cm3": {"600 K": 2100000000000000.0, "900 K": 1.4e+17}, "fermi_level_below_the_valence_band_top_eV": {"300 K": [-0.06, 0.0, 0.09, 0.35], "600 K": [-0.2, -0.08, 0.06, 0.34], "900 K": [-0.36, -0.18, 0.01, 0.33]}, "conductivity_mass_in_electron_masses": {"300 K": [0.41, 0.41, 0.39, 0.41], "600 K": [0.39, 0.39, 0.38, 0.42], "900 K": [0.39, 0.39, 0.39, 0.43]}, "seebeck_mass_in_electron_masses": {"300 K": [0.89, 0.93, 1.1, 0.98], "600 K": [1.1, 1.1, 1.1, 0.98], "900 K": [1.1, 1.1, 1.1, 0.97]}, "highest_power_factor_over_relaxation_time_1e10_W_per_m_K2_s": {"300 K": 14, "600 K": 36, "900 K": 59}, "doping_at_that_power_factor_per_cm3": {"300 K": 2e+20, "600 K": 3e+20, "900 K": 4e+20}, "seebeck_coefficient_at_that_power_factor_microvolt_per_K": {"300 K": 108, "600 K": 140, "900 K": 153}, "gap_of_these_bands_eV": 1.07}, "structure": {"cell": {"a": 6.714, "b": 10.254, "c": 10.255, "alpha": 81.78, "beta": 70.9, "gamma": 83.74}, "sites": [["Ge", "1a", 0, 0, 0], ["Ge", "1a", 0.0008, 0.3736, 0.8759], ["Ge", "1a", 0.3724, 0.6059, 0.046], ["Ge", "1a", 0.5001, 0.8155, 0.062], ["Ge", "1a", 0.8728, 0.6735, 0.3581], ["Ge", "1a", 0.8739, 0.5506, 0.7305], ["Si", "1a", 0.0004, 0.2499, 0.2506], ["Si", "1a", -0.0003, 0.8787, 0.3754], ["Si", "1a", 0.0002, 0.755, 0.7478], ["Si", "1a", 0.0025, 0.498, 0.4966], ["Si", "1a", 0.3723, 0.8614, 0.2995], ["Si", "1a", 0.3725, 0.7369, 0.6708], ["Si", "1a", 0.3736, 0.1109, 0.5464], ["Si", "1a", 0.3746, 0.2329, 0.1717], ["Si", "1a", 0.3747, 0.4839, 0.4215], ["Si", "1a", 0.378, 0.9884, 0.9176], ["Si", "1a", 0.3794, 0.3597, 0.7941], ["Si", "1a", 0.4931, 0.6882, 0.4384], ["Si", "1a", 0.4962, 0.5636, 0.8082], ["Si", "1a", 0.499, 0.0631, 0.3134], ["Si", "1a", 0.5004, 0.1896, 0.9363], ["Si", "1a", 0.5008, 0.3127, 0.5613], ["Si", "1a", 0.5001, 0.4338, 0.1894], ["Si", "1a", 0.5002, 0.9393, 0.6854], ["Si", "1a", 0.8718, 0.1713, 0.857], ["Si", "1a", 0.8725, 0.0487, 0.2369], ["Si", "1a", 0.8722, 0.4203, 0.1126], ["Si", "1a", 0.8748, 0.2968, 0.4835], ["Si", "1a", 0.8739, 0.9249, 0.6084], ["Si", "1a", 0.8776, 0.7947, 0.982], ["Si", "1a", 0.9948, 0.6234, 0.1228], ["Si", "1a", 0.9994, 0.1264, 0.6239]], "relaxed_in": "r²SCAN", "starting_structure": "a calculated one from the Open Quantum Materials Database"}, "ground_state": {"method": "r²SCAN", "program": "dft", "energy_above_hull_meV_per_atom": 5, "magnetic_order": "none"}, "notes_on_the_results": {"notes": ["The bands are r²SCAN's, corrected by a fit to HSE06's own levels at 36 k-points. Near the edges the fit misses a point that is left out of it by about 5 meV, on average.", "The bands have a gap of 1.07 eV, against a gap of 0.72 eV in r²SCAN with spin–orbit coupling.", "Within 0.3 eV of their top, the valence bands have maxima at Γ (one valley, shared by 2 bands) and at Γ (one valley, 0.11 eV lower).", "The undoped crystal's own electrons and holes change the coefficient by 10 μV/K or more up to 10¹⁸ per cm³ at 900 K, and the second set's often at heavier doping and lower temperature too. Those values hang on the gap, and on giving electrons and holes the same relaxation time.", "The undoped values hang on the gap, and the coefficient above all on the assumption that electrons and holes have the same relaxation time. At 600 and 900 K the two sets disagree even in its sign, so the bands alone don't settle it. At 600 K they hold only for a perfect crystal, since a real one's defects can outnumber so few carriers. At 600 K the coefficient can be tens of μV/K off, since the sums count no state over 18 kT from the Fermi level. At 300 K the gap is too wide for the sums to give them.", "The remaining notes are on the crystal's structure and ground state.", "At its size, the gap in r²SCAN is typically 20 to 40% too narrow, by our tests, and can be under half the real one."]}, "run_times": {"this_property": ["r²SCAN+SOC single point with band energies, 11 runs (32 atoms, 40 k-points): from 82 s (bands at 14 k-points) to 4.6 min (bands at 72 k-points) on 16 vCPUs (Intel Xeon), summing to 39 min.", "Gaussian-process model of a hybrid's correction to the bands, 3 runs: 4 to 5 s each on 4 vCPUs (AMD EPYC), summing to 14 s.", "HSE06+SOC single point with band energies, 4 runs (32 atoms, 8 k-points, light settings): from 6.4 min (bands at 9 k-points) to 7.5 min (bands at 6 k-points) on 32 vCPUs (Intel Xeon), summing to 27 min.", "BoltzTraP2, band interpolation and Boltzmann transport (32 atoms, 30 bands, 576 irreducible k-points): 43 s on 4 vCPUs (AMD EPYC).", "BoltzTraP2, band interpolation and search for valleys (32 atoms, 30 bands, 576 irreducible k-points): 25 s on 4 vCPUs (AMD EPYC).", "Together these used 25 vCPU-hours."]}}